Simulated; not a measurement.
{"step": "CH3OH* → CH2OH* + H*", "covered_by": "(EtCp)*, 3 in the cell, or 1.6 a nm²", "abbreviations": {"EtCp": "ethylcyclopentadienyl, C7H9"}, "face": "Ir(211)", "about": "Part of a network of reactions for the thermal atomic layer deposition of Ir on itself. The slab was cut from the crystal at rev-vdW-DF2's lattice (a = 3.859 Å), and is 8.5 Å thick, with its lowest 50% of atoms held. It has (111) terraces three atoms wide, between (100) steps. In rev-vdW-DF2's tests of this slab with Cl, CO and an adatom, a finer k-mesh than the energies' moved an energy of adsorption by up to 0.008 eV (0.4%), a wider cell (where the site was the same) by 0.009 eV (0.5%), and more held layers by 0.02 eV (1.2%), where the percentages are of those energies' mean size.", "method": "Plane-wave PAW DFT in our DFT code. rev-vdW-DF2 made the structures and vibrations, from starts that learned potentials proposed, and r²SCAN+rVV10, optB88-vdW and RPBE are single points on those structures. optB88-vdW is close kin to rev-vdW-DF2, so their agreement shows little. RPBE has no dispersion, so it binds large fragments too weakly, to the slab and to each other. A star marks what is adsorbed. Energies are electronic, with no zero-point energy unless they say so. PET-MAD ran with D3 dispersion. The slab is Ir120, with its lowest 60 atoms held, in a cell of 1.82 nm² by 25 Å, with a dipole correction. Its k-mesh is 2×2 shifted for structures and 2×2 shifted for energies, which are extrapolated from a Gaussian smearing of 0.2 eV. Each energy had a search for lower electronic states. rev-vdW-DF2's also tested for a magnet, and the other methods have spin only where it found one. In a bond or a structure the slab's atoms are marked (s) and the layer's (l), and z is from the slab's highest atom under the layer alone. Atoms count as bonded within 1.22 times the sum of their covalent radii plus 0.1 Å, and hollows of different stacking aren't told apart. Wavenumbers are with the slab held still, so by the reduced mass the stretch of a bond to one of its atoms is too low, by up to about half where that atom is much the lighter. The layer is held still too, so the stretch of a heavy atom's bond to one of its light atoms can be several times too low. The layer's copies are spectators, and whatever the equation names is added to them. Every structure has that same count, which stay whole on the slab but are arranged anew, and its energy is taken against the layer alone, as its own search arranged it, which needn't be the lowest way. What is added can squeeze the spectators into the rest of a small cell, which can cost more than on a wide face at this coverage. Only a metal atom that is added, bare or in a complex, may bond to spectators, and not if one of its ligands is their like. Any other bond to one counts as another species, and so as another step. Whether such a layer would form, or last at a process's temperature, isn't tested here. Each reactant and product is at its lowest found, in a cell of its own with the whole layer.", "the_layer_alone_in_rev-vdW-DF2": {"copies_by_their_bonds": {"C to 1 Ir (×5)": 2, "C to 1 Ir (×4)": 1}}, "search": "The learned potential PET-MAD began 18 scans and 40 guesses with the bonds half made, tried tops in 64 further arrangements of the spectators, and refined the lowest. DFT tried 3 of its lowest paths, and a lower one may exist. Moves between sites, of the spectators too, are taken to be faster than the step.", "known_errors": ["Against 15 barriers of small molecules on Ru, Rh, Ir and NiAl, derived from measurements (three are those of functionals that match molecular beams, one of them RPBE), the mean absolute error was 0.41 eV (46% of the mean size) in rev-vdW-DF2, 0.50 (55%) in r²SCAN+rVV10, 0.35 (39%) in optB88-vdW and 0.16 (18%) in RPBE. On average rev-vdW-DF2 put the 7 from the gas 0.56 eV (77%) too low, the 5 splittings on the surface 0.29 eV (31%) too low and the 3 recombinations 0.28 eV (22%) too high. In rev-vdW-DF2, 29 differences between them of over 0.2 eV (0.87 on average) were 58% off, and 86% had the right sign. So rev-vdW-DF2 missed our pass mark (0.2 eV and 25%, with differences under 50% off and 85% right in sign). RPBE met it. Trends between faces are barely tested. No measured case had a halogen, a precursor or a large ligand, or was on Mo or a silicide.", "That check is of clean faces. Among spectators only two values were checked, water's binding among O on Ru and CO's barrier to burning among O on Rh (with 0.44 of a layer, against the measured 0.5), and the mean absolute error was 0.18 eV (20% of the mean size) in rev-vdW-DF2, 0.33 (37%) in r²SCAN+rVV10, 0.18 (21%) in optB88-vdW and 0.27 (30%) in RPBE. These are too few for a pass.", "A lower arrangement may exist. A fragment that is no step's reactant has seldom had such a start.", "Of 161 random states and tops on covered faces, a search twice as long from another seed found one lower by over 0.1 eV for 29 (18%), by 1.12 eV at most, and only a higher one for 25. It found one for 1 of the 2 that had none.", "In 14 random cases with no spin in the narrower cells, VASP's r²SCAN+rVV10 gave the saddles' heights over their two ends within 0.008 eV of this program's on average (1.0% of their mean size), and 0.04 eV at worst."], "outcome": "The top is a saddle that was converged on DFT's forces, with a negative curvature along its mode. DFT relaxations from its two sides gave the structures before and after it. Those could stop at 0.05 eV/Å, so either may be a shelf and no true minimum.", "top_above_the_reactants_eV": {"covered": {"rev-vdW-DF2": 0.5, "r²SCAN+rVV10": 0.47, "optB88-vdW": 0.58, "RPBE": 0.55, "range": "0.11 eV, 21% of their mean size (0.11 eV without RPBE)"}, "clean": {"rev-vdW-DF2": 0.46, "r²SCAN+rVV10": 0.39, "optB88-vdW": 0.56, "RPBE": 0.56}}, "top_above_the_free_molecule_eV": {"covered": {"rev-vdW-DF2": -0.27, "r²SCAN+rVV10": -0.48, "optB88-vdW": -0.24, "RPBE": 0.48, "range": "0.96 eV, 261% of their mean size (0.24 eV without RPBE)", "signs": "differ, but only by RPBE's"}, "clean": {"rev-vdW-DF2": -0.46, "r²SCAN+rVV10": -0.72, "optB88-vdW": -0.37, "RPBE": 0.29}}, "top_above_the_products_eV": {"covered": {"rev-vdW-DF2": 1.21, "r²SCAN+rVV10": 1.32, "optB88-vdW": 1.21, "RPBE": 1.15, "range": "0.17 eV, 14% of their mean size (0.11 eV without RPBE)"}, "clean": {"rev-vdW-DF2": 1.25, "r²SCAN+rVV10": 1.32, "optB88-vdW": 1.25, "RPBE": 1.21}}, "reaction_energy_eV": {"covered": {"rev-vdW-DF2": -0.71, "r²SCAN+rVV10": -0.86, "optB88-vdW": -0.63, "RPBE": -0.6, "range": "0.26 eV, 37% of their mean size (0.23 eV without RPBE)", "signs": "agree"}, "clean": {"rev-vdW-DF2": -0.79, "r²SCAN+rVV10": -0.92, "optB88-vdW": -0.69, "RPBE": -0.65}}, "rise_of_the_top_from_the_clean_face_eV": {"rev-vdW-DF2": 0.18, "r²SCAN+rVV10": 0.24, "optB88-vdW": 0.13, "RPBE": 0.19, "range": "0.11 eV, 59% of their mean size (0.11 eV without RPBE)", "signs": "agree"}, "rates": {"about": "By transition-state theory, at kT/h over the highest in free energy of the top and the two sides, with no tunnelling, diffusion or count of equivalent paths. Where two fragments meet, a constant is per site, and is to be multiplied by both coverages. The adsorbate's atoms vibrate harmonically on a rigid slab, with imaginary modes and those under 50 cm⁻¹ raised to that, which understates the entropy of what is loosely bound. They leave out the layer's own vibrations and the entropy of its arrangements.", "°C": [200, 300, 400], "forward": {"rev-vdW-DF2_zero_point_change_to_the_top_eV": -0.15, "rev-vdW-DF2_prefactor_over_the_top_at_300_°C_per_s": "2.8e+12", "log10_rate_constant_per_s": {"rev-vdW-DF2": [8.7, 9.4, 9.9], "r²SCAN+rVV10": [9.1, 9.7, 10.1], "optB88-vdW": [7.8, 8.7, 9.3], "RPBE": [8.2, 8.9, 9.5], "range": [1.3, 1.0, 0.8], "range_without_RPBE": [1.3, 1.0, 0.8]}}, "backward": {"rev-vdW-DF2_zero_point_change_to_the_top_eV": -0.02, "rev-vdW-DF2_prefactor_over_the_top_at_300_°C_per_s": "2.4e+13", "log10_rate_constant_per_s": {"rev-vdW-DF2": [0.6, 2.9, 4.5], "r²SCAN+rVV10": [-0.6, 1.9, 3.7], "optB88-vdW": [0.6, 2.9, 4.5], "RPBE": [1.3, 3.4, 5.0], "range": [1.9, 1.5, 1.3], "range_without_RPBE": [1.2, 1.0, 0.8]}}, "from_the_gas": {"about": "Of an ideal gas that is trapped at every collision, and then either leaves or takes this step, on 15 sites a nm². It assumes a free way to where the path begins, which may be a ready hole in the layer, so the real chance may be orders of magnitude lower.", "collisions_per_site_and_s_at_10_Pa": [14000.0, 13000.0, 12000.0], "log10_chance_per_collision_if_the_way_in_is_free": {"rev-vdW-DF2": [-0.3, -0.7, -1.0], "r²SCAN+rVV10": [0.0, 0.0, -0.1], "optB88-vdW": [-0.5, -0.9, -1.2], "RPBE": [-8.1, -7.2, -6.6], "range": [8.1, 7.2, 6.5], "range_without_RPBE": [0.5, 0.9, 1.1]}}}, "in_rev-vdW-DF2": {"apart": {"CH3OH*": "O to 1 Ir", "CH2OH*": "C to 1 Ir; O to 1 Ir", "H*": "H to 2 Ir"}, "along_the_path": {"before": {"eV_against_the_top_on_the_structures_mesh": -0.23, "parting_C1–H3_Å": 1.11, "bonded": "no bond to the slab"}, "top": {"eV_against_the_top_on_the_structures_mesh": 0.0, "parting_C1–H3_Å": 1.45, "bonded": "C to 1 Ir; H to 1 Ir"}, "after": {"eV_against_the_top_on_the_structures_mesh": -1.05, "parting_C1–H3_Å": 2.35, "bonded": "C to 1 Ir; H to 2 Ir; O to 1 Ir"}}, "at_the_top": {"bonds_to_the_slab_Å": {"C1–Ir(s)": [2.29], "H3–Ir(s)": [1.65]}, "own_bonds_Å": {"C1–H2": 1.1, "C1–H4": 1.1, "C1–O5": 1.4, "O5–H6": 0.99}, "bader_charge_e": 0.01, "bader_charges_e": {"C1": 0.42, "H2": 0.07, "H3": 0.01, "H4": 0.04, "O5": -1.07, "H6": 0.53}, "work_function_eV": {"the_layer_alone": 4.12, "with_it": 4.1}, "wavenumbers_cm-1": "722i 68 87 128 240 395 483 581 799 1006 1131 1184 1333 1408 2014 2898 2987 3287", "to_the_nearest_spectators_Å": ["O5–H(l) 2.41", "O5–H(l) 2.75", "H3–H(l) 3.11"], "structure_Å": "C1 0.00 0.00 2.01; H2 0.94 -0.33 1.53; H3 -1.34 -0.36 1.59; H4 -0.18 -0.62 2.90; O5 0.00 1.34 2.41; H6 0.12 1.89 1.60; Ir(s) -1.01 -0.31 -0.03; H(l) 2.33 1.74 1.94; H(l) -1.07 3.83 2.86; H(l) -2.70 -2.95 2.67"}}, "notes": ["Some of the clean face's values are from a cell of another width."], "doubts": ["The barrier to getting through the layer from the gas has no estimate here, and may be what limits this step.", "Some of these results are doubtful; see the notes after them."], "notes_on_the_results": {"doubts": ["In rev-vdW-DF2 1 of 4 starts of CH2OH* on the clean face didn't stay as they were. The lowest of those became CHOH* + H*, 0.53 eV below the given state, which may be short-lived."]}, "run_times": ["a search for a fragment's layers with the learned potential PET-MAD (280 atoms): 9,107 s on 16 vCPUs (Intel Xeon).", "anneals by molecular dynamics, and relaxations with a learned potential, and not DFT (168 atoms): 125 s on one shared H100.", "relaxations with a learned potential, and not DFT (168 atoms): 2 s on one shared H100.", "rev-vdW-DF2 relaxation of a slab in our DFT code, 4 runs (168 atoms): 484 to 1,137 s each on 16 vCPUs (AMD EPYC).", "rev-vdW-DF2 single point on a slab in our DFT code, with a search for lower electronic states, 4 runs (168 to 174 atoms): 85 to 619 s each on 16 vCPUs (AMD EPYC, Intel Xeon).", "a search for a fragment's poses with the learned potential PET-MAD (126 atoms): 439 s on 16 vCPUs (AMD EPYC).", "a search for a step's saddles with the learned potential PET-MAD, 2 runs (126 to 174 atoms): 2,066 to 2,534 s each on 16 vCPUs (AMD EPYC, Intel Xeon).", "a search for a fragment's poses among spectators with the learned potential PET-MAD (174 atoms): 1,090 s on 16 vCPUs (Intel Xeon).", "rev-vdW-DF2 search for a saddle and its ends in our DFT code, with the learned potential PET-MAD choosing the steps (174 atoms): 4,330 s on 16 vCPUs (Intel Xeon).", "r²SCAN+rVV10 single point on a slab in our DFT code, with a search for lower electronic states, 2 runs (168 to 174 atoms): 294 to 577 s each on 16 vCPUs (AMD EPYC, Intel Xeon).", "optB88-vdW single point on a slab in our DFT code, with a search for lower electronic states, 2 runs (168 to 174 atoms): 128 to 319 s each on 16 vCPUs (Intel Xeon).", "RPBE single point on a slab in our DFT code, with a search for lower electronic states, 2 runs (168 to 174 atoms): 90 to 91 s each on 16 vCPUs (AMD EPYC, Intel Xeon).", "rev-vdW-DF2 force constants of an adsorbate by finite differences in our DFT code (174 atoms): 1,454 s on 16 vCPUs (AMD EPYC)."]}